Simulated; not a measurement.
{"formula": "CrMn5Co6", "space_group": "Immm", "property": "orbital make-up of the electronic states", "method": {"name": "r²SCAN, with Löwdin's projections of the states", "program": "our DFT code", "known_error": "In our tests on 61 crystals, our DFT code and VASP agreed within 0.05 eV on a centre and 1 point on a share nine times in ten, but another choice of orbitals often changes a share by 10 to 60% of itself, and typically moves a centre by 0.1 eV, or by 0.3 for an early metal's d and 0.7 for a metal's p."}, "notes": ["Our DFT code projects the states on free atoms' orbitals, made orthogonal by Löwdin's method, and our own script averages over energy, so counts and shares are approximate.", "A shell's centre is the mean energy of the middle 80% of its filled states, over all its element's atoms, and its marks are the means around their 10% and 90% points. Its count includes its share of the bonds, so a formally empty shell has one too.", "Energies are from the Fermi level, and states are counted down to −12 eV, or −17 for Cr 3d. A shell may have gaps between its marks, so its centre is a mean and needn't be a level. Weight in a distant band can pull a mark far out, and the centre too.", "Densities of states are of both spins, and are converged to about 5%, except beside narrow peaks and in dips. Those at the Fermi level are averaged over about 0.1 eV, so beside a steep edge they take in its tail.", "The rest of the states lies in shells that aren't named, such as most elements' outer s, or in no orbital, as between the atoms. Most metals' empty p shells aren't projected on, so their neighbours' counts and shares take in part of that weight.", "The remaining notes are on the crystal's structure and ground state.", "r²SCAN puts the magnetic metals Cr, Fe and Co too low in energy beside many of their compounds, so one that has been made can seem unstable, most of all where that element is among its competing phases.", "r²SCAN can give a metal moments that are too large, or that the real one lacks, and can choose the wrong order.", "r²SCAN's large moments on Mn made several metals' volumes over 5% too large in our tests."], "structure": {"cell": {"a": 4.056, "b": 5.743, "c": 12.13}, "sites": [["Cr", "2a", 0, 0, 0], ["Mn", "2d", 0.5, 0, 0.5], ["Mn", "4i", 0, 0, 0.3336], ["Mn", "4j", 0.5, 0, 0.1695], ["Co", "4h", 0, 0.2564, 0.5], ["Co", "8l", 0, 0.2458, 0.1638]], "relaxed_in": "r²SCAN", "starting_structure": "a calculated one from the Alexandria database"}, "values": {"filled_shells": {"Cr 3d": {"electrons_per_atom": 5.1, "centre_eV": -3.08, "lower_mark_eV": -4.4, "upper_mark_eV": -1.2}, "Mn 3d": {"electrons_per_atom": 5.8, "centre_eV": -2.18, "lower_mark_eV": -4.3, "upper_mark_eV": -0.7}, "Co 3d": {"electrons_per_atom": 7.8, "centre_eV": -2.14, "lower_mark_eV": -4.1, "upper_mark_eV": -0.8}}, "states_at_the_fermi_level_per_eV_per_atom": 0.49, "mean_states_per_eV_per_atom_in_ranges_from_the_fermi_level": {"−1.5 to 0 eV": 1.69, "−0.3 to 0 eV": 0.49, "0 to 0.3 eV": 0.66, "0 to 1.5 eV": 0.59}, "shares_at_the_fermi_level_percent": {"Co 3d": 34, "Mn 3d": 30, "Cr 3d": 15, "the rest": 21}, "states_at_the_fermi_level_per_eV_per_atom_of_its_element": {"Cr 3d": 0.89, "Mn 3d": 0.36, "Co 3d": 0.33}}, "ground_state": {"method": "r²SCAN", "program": "our DFT code", "energy_above_hull_meV_per_atom": 78, "magnetic_order": "ferrimagnetic"}, "notes_on_the_results": {"notes": ["Within 1.5 eV of the Fermi level the density of states, per eV and atom and averaged over about 0.1 eV, is highest (2.86) at −1.00 eV. It stays above half of that from −1.93 to −0.68 eV, which reaches beyond those 1.5 eV. Within 1.5 eV of the Fermi level it is lowest (0.30) at +1.45 eV."]}, "run_times": {"this_property": ["Our DFT code, r²SCAN single point with density of states (12 atoms, 9×9×9 k-mesh, 17×17×17 k-mesh for the density of states, spin-polarised): 98 s on 16 vCPUs (AMD EPYC)."]}}